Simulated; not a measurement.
{"formula": "MoS2", "space_group": "R3m", "property": "band gap under pressure", "method": {"name": "r²SCAN+rVV10, from cells of slightly less and more volume with the shape and atoms relaxed, at 0 K", "program": "dft", "known_error": "In our tests of r²SCAN on nine mostly stiff crystals without moments, the gap's dE/d ln V was on average 1.0 eV from the measured one and its dE/dP 7 meV per GPa, though a soft crystal's error per GPa can be many times that."}, "notes": ["Its molecules, chains or layers are only weakly bound to one another, so the modulus, and any slope per GPa, is rough."], "caution": "Some of these results are doubtful; see the notes after them.", "structure": {"cell": {"a": 3.175, "c": 18.585}, "sites": [["Mo", "3a", 0, 0, 0], ["S", "3a", 0, 0, 0.2497], ["S", "3a", 0, 0, 0.417]], "relaxed_in": "r²SCAN+rVV10", "starting_structure": "a measured one from the Crystallography Open Database"}, "values": {"gap_slope_with_pressure_meV_per_GPa": null, "gap_slope_with_log_volume_eV": null, "least_direct_gap_slope_with_log_volume_eV": -0.82, "hydrostatic_bulk_modulus_GPa": 38.3}, "measured": ["The measured bulk modulus is 49 ± 7 GPa, at 300 K, by x-ray diffraction under pressure, on a powder (Ahmad et al., Advanced Science, 2025).", "Crystals usually soften as they warm, so a modulus that is measured at room temperature tends to lie below the true one at 0 K.", "Measured: bulk modulus 49 GPa (3-layer polytype, powder, 300 K, synchrotron X-ray diffraction)."], "ground_state": {"method": "r²SCAN+rVV10", "program": "dft", "energy_above_hull_meV_per_atom": 0, "band_gap_eV": 1.02, "magnetic_order": "none"}, "notes_on_the_results": {"notes": ["With 2% less and more volume (steps of 0.02 in ln V), and the shape and atoms relaxed, the pressure changes by +0.88 and −0.66 GPa, which is a bulk modulus of 38.3 GPa. Each 1% of volume changes a by 0.09% and c by 0.83%.", "The r²SCAN+rVV10 gap changes by −83 meV when squeezed and by +41 meV when stretched. Those make no single slope, as the bottom of the conduction bands moves to another k-point when stretched. The squeezed side alone gives a dE/d ln V of 4.16 eV and the stretched side 2.06, and neither counts as a result.", "The least direct gap changes by +16 meV when squeezed and by −17 meV when stretched, so its dE/d ln V is −0.82 eV and its dE/dP is 21.3 meV per GPa.", "A slope of under 1 eV in the volume is within the method's error, so even its sign is unsure.", "The remaining notes are on the crystal's structure and ground state.", "At its size, the gap in r²SCAN+rVV10 is typically 20 to 40% too narrow, by our tests, and can be under half the real one."]}, "run_times": {"this_property": ["r²SCAN+rVV10 relaxation in a fixed cell, 5 runs (3 atoms, 722 k-points): from 9 s (1 step) to 27 s (3 steps) on 4 vCPUs (AMD EPYC), summing to 84 s.", "r²SCAN+rVV10 single point with band energies, 3 runs (3 atoms, bands at 62 k-points): from 4 s (196 k-points) to 6 s (400 k-points) on 4 vCPUs (AMD EPYC), summing to 15 s.", "Together these used 6.6 vCPU-minutes."]}}